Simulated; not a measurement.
{"formula": "Ca7NbSi2N9", "space_group": "P2_1/m", "property": "infrared spectrum", "method": {"name": "r²SCAN, from the harmonic vibrations at Γ and the Born charges", "program": "dft", "known_error": "In our tests of r²SCAN on 200 measured infrared and Raman lines of 41 crystals, half of the frequencies were within 1.6% and nine in ten within 7%, soft ones worst, but no intensity was compared with a measurement."}, "notes": ["By symmetry, the optical modes are 32Ag + 25Bg, seen in Raman spectra alone; and 24Au + 30Bu, seen in infrared spectra alone.", "Only a few kinds of bond are examined in naming a mode's motion, so it may also stretch others.", "The lines are at their harmonic, transverse frequencies. Stability away from Γ wasn't calculated. Intensities are areas, averaged over directions and for a mole of the formula as it's written. A relative one has the largest as 100, and is null where symmetry forbids the line. Brackets give the direction of the field that is absorbed. Only the main shares of the kinetic energy are given.", "The remaining notes are on the crystal's structure and ground state.", "The gap in r²SCAN is typically 20 to 30% too narrow, by our tests."], "caution": "Some of these results are doubtful; see the notes after them.", "values": {"infrared_active_lines": 54, "strongest_line_cm-1": 736, "its_intensity_km_per_mol": 1621, "total_intensity_km_per_mol": 21544, "highest_polar_longitudinal_frequency_cm-1": 909, "lines": [{"frequency_cm-1": 60, "symmetry": "Au (∥ b)", "relative_intensity": 14, "raman_active": false, "kinetic_energy": "Ca 87%"}, {"frequency_cm-1": 91, "symmetry": "Bg", "relative_intensity": null, "raman_active": true, "kinetic_energy": "Ca 93%"}, {"frequency_cm-1": 100, "symmetry": "Ag", "relative_intensity": null, "raman_active": true, "kinetic_energy": "Ca 86%"}, {"frequency_cm-1": 122, "symmetry": "Au (∥ b)", "relative_intensity": 10, "raman_active": false, "kinetic_energy": "Ca 84%"}, {"frequency_cm-1": 124, "symmetry": "Bu (⊥ b)", "relative_intensity": 33, "raman_active": false, "kinetic_energy": "Ca 80%"}, {"frequency_cm-1": 124, "symmetry": "Ag", "relative_intensity": null, "raman_active": true, "kinetic_energy": "Nb 35%, N 30%, Ca 19%"}, {"frequency_cm-1": 136, "symmetry": "Ag", "relative_intensity": null, "raman_active": true, "kinetic_energy": "Ca 71%, Nb 16%"}, {"frequency_cm-1": 136, "symmetry": "Bg", "relative_intensity": null, "raman_active": true, "kinetic_energy": "Ca 83%"}, {"frequency_cm-1": 142, "symmetry": "Au (∥ b)", "relative_intensity": 2, "raman_active": false, "kinetic_energy": "Ca 62%, Nb 18%, N 15%"}, {"frequency_cm-1": 146, "symmetry": "Bg", "relative_intensity": null, "raman_active": true, "kinetic_energy": "Nb 42%, Ca 38%, N 19%"}, {"frequency_cm-1": 146, "symmetry": "Bu (⊥ b)", "relative_intensity": 0, "raman_active": false, "kinetic_energy": "Ca 58%, Nb 17%"}, {"frequency_cm-1": 156, "symmetry": "Au (∥ b)", "relative_intensity": 8, "raman_active": false, "kinetic_energy": "Ca 75%, N 21%"}, {"frequency_cm-1": 158, "symmetry": "Ag", "relative_intensity": null, "raman_active": true, "kinetic_energy": "Ca 51%, N 18%, Nb 17%"}, {"frequency_cm-1": 161, "symmetry": "Bg", "relative_intensity": null, "raman_active": true, "kinetic_energy": "Ca 82%"}, {"frequency_cm-1": 162, "symmetry": "Bu (⊥ b)", "relative_intensity": 3, "raman_active": false, "kinetic_energy": "Ca 84%"}, {"frequency_cm-1": 163, "symmetry": "Au (∥ b)", "relative_intensity": 11, "raman_active": false, "kinetic_energy": "Ca 78%, N 17%"}, {"frequency_cm-1": 170, "symmetry": "Bu (⊥ b)", "relative_intensity": 5, "raman_active": false, "kinetic_energy": "Ca 81%"}, {"frequency_cm-1": 178, "symmetry": "Ag", "relative_intensity": null, "raman_active": true, "kinetic_energy": "Ca 79%"}, {"frequency_cm-1": 178, "symmetry": "Au (∥ b)", "relative_intensity": 19, "raman_active": false, "kinetic_energy": "Ca 72%, N 24%"}, {"frequency_cm-1": 179, "symmetry": "Bg", "relative_intensity": null, "raman_active": true, "kinetic_energy": "Ca 48%, N 38%"}, {"frequency_cm-1": 186, "symmetry": "Bg", "relative_intensity": null, "raman_active": true, "kinetic_energy": "Ca 96%"}, {"frequency_cm-1": 187, "symmetry": "Au (∥ b)", "relative_intensity": 0, "raman_active": false, "kinetic_energy": "Ca 87%"}, {"frequency_cm-1": 193, "symmetry": "Ag", "relative_intensity": null, "raman_active": true, "kinetic_energy": "Ca 72%, Nb 16%"}, {"frequency_cm-1": 194, "symmetry": "Bu (⊥ b)", "relative_intensity": 34, "raman_active": false, "kinetic_energy": "Ca 80%"}, {"frequency_cm-1": 202, "symmetry": "Ag", "relative_intensity": null, "raman_active": true, "kinetic_energy": "Ca 59%, N 24%"}, {"frequency_cm-1": 203, "symmetry": "Au (∥ b)", "relative_intensity": 2, "raman_active": false, "kinetic_energy": "N 44%, Ca 26%, Nb 18%"}, {"frequency_cm-1": 206, "symmetry": "Bg", "relative_intensity": null, "raman_active": true, "kinetic_energy": "Ca 72%, N 25%"}, {"frequency_cm-1": 215, "symmetry": "Ag", "relative_intensity": null, "raman_active": true, "kinetic_energy": "Ca 89%"}, {"frequency_cm-1": 216, "symmetry": "Bg", "relative_intensity": null, "raman_active": true, "kinetic_energy": "Ca 52%, N 44%"}, {"frequency_cm-1": 220, "symmetry": "Au (∥ b)", "relative_intensity": 14, "raman_active": false, "kinetic_energy": "Ca 76%, N 21%"}, {"frequency_cm-1": 221, "symmetry": "Bu (⊥ b)", "relative_intensity": 6, "raman_active": false, "kinetic_energy": "Ca 79%"}, {"frequency_cm-1": 229, "symmetry": "Bg", "relative_intensity": null, "raman_active": true, "kinetic_energy": "Ca 44%, N 39%, Si 16%"}, {"frequency_cm-1": 232, "symmetry": "Ag", "relative_intensity": null, "raman_active": true, "kinetic_energy": "Ca 75%"}, {"frequency_cm-1": 237, "symmetry": "Bu (⊥ b)", "relative_intensity": 26, "raman_active": false, "kinetic_energy": "Ca 67%, Nb 21%"}, {"frequency_cm-1": 242, "symmetry": "Au (∥ b)", "relative_intensity": 17, "raman_active": false, "kinetic_energy": "Ca 50%, N 39%"}, {"frequency_cm-1": 245, "symmetry": "Ag", "relative_intensity": null, "raman_active": true, "kinetic_energy": "Ca 86%"}, {"frequency_cm-1": 248, "symmetry": "Bg", "relative_intensity": null, "raman_active": true, "kinetic_energy": "Ca 61%, N 27%"}, {"frequency_cm-1": 254, "symmetry": "Bu (⊥ b)", "relative_intensity": 27, "raman_active": false, "kinetic_energy": "Ca 53%, N 32%"}, {"frequency_cm-1": 254, "symmetry": "Bg", "relative_intensity": null, "raman_active": true, "kinetic_energy": "Ca 73%, N 19%"}, {"frequency_cm-1": 254, "symmetry": "Bu (⊥ b)", "relative_intensity": 13, "raman_active": false, "kinetic_energy": "Ca 52%, N 24%, Nb 17%"}, {"frequency_cm-1": 260, "symmetry": "Bg", "relative_intensity": null, "raman_active": true, "kinetic_energy": "Ca 91%"}, {"frequency_cm-1": 265, "symmetry": "Au (∥ b)", "relative_intensity": 6, "raman_active": false, "kinetic_energy": "Ca 51%, N 35%"}, {"frequency_cm-1": 274, "symmetry": "Bu (⊥ b)", "relative_intensity": 11, "raman_active": false, "kinetic_energy": "Ca 63%"}, {"frequency_cm-1": 277, "symmetry": "Ag", "relative_intensity": null, "raman_active": true, "kinetic_energy": "Ca 60%, N 28%"}, {"frequency_cm-1": 278, "symmetry": "Bg", "relative_intensity": null, "raman_active": true, "kinetic_energy": "N 44%, Ca 39%"}, {"frequency_cm-1": 280, "symmetry": "Au (∥ b)", "relative_intensity": 62, "raman_active": false, "kinetic_energy": "Ca 68%, N 31%"}, {"frequency_cm-1": 281, "symmetry": "Ag", "relative_intensity": null, "raman_active": true, "kinetic_energy": "Ca 52%, N 31%"}, {"frequency_cm-1": 282, "symmetry": "Bu (⊥ b)", "relative_intensity": 5, "raman_active": false, "kinetic_energy": "Ca 89%"}, {"frequency_cm-1": 288, "symmetry": "Ag", "relative_intensity": null, "raman_active": true, "kinetic_energy": "Ca 72%, N 16%"}, {"frequency_cm-1": 291, "symmetry": "Au (∥ b)", "relative_intensity": 0, "raman_active": false, "kinetic_energy": "Ca 70%, N 27%"}, {"frequency_cm-1": 293, "symmetry": "Bu (⊥ b)", "relative_intensity": 21, "raman_active": false, "kinetic_energy": "Ca 58%, N 24%"}, {"frequency_cm-1": 309, "symmetry": "Bu (⊥ b)", "relative_intensity": 22, "raman_active": false, "kinetic_energy": "N 44%, Ca 36%, Si 16%"}, {"frequency_cm-1": 310, "symmetry": "Ag", "relative_intensity": null, "raman_active": true, "kinetic_energy": "Ca 68%, N 17%"}, {"frequency_cm-1": 310, "symmetry": "Bg", "relative_intensity": null, "raman_active": true, "kinetic_energy": "Ca 65%, N 33%"}, {"frequency_cm-1": 312, "symmetry": "Au (∥ b)", "relative_intensity": 7, "raman_active": false, "kinetic_energy": "N 78%, Ca 18%"}, {"frequency_cm-1": 315, "symmetry": "Bg", "relative_intensity": null, "raman_active": true, "kinetic_energy": "N 79%, Ca 16%"}, {"frequency_cm-1": 324, "symmetry": "Ag", "relative_intensity": null, "raman_active": true, "kinetic_energy": "Ca 52%, N 26%"}, {"frequency_cm-1": 330, "symmetry": "Bu (⊥ b)", "relative_intensity": 31, "raman_active": false, "kinetic_energy": "N 72%"}, {"frequency_cm-1": 334, "symmetry": "Bg", "relative_intensity": null, "raman_active": true, "kinetic_energy": "N 62%, Ca 20%, Si 18%"}, {"frequency_cm-1": 336, "symmetry": "Ag", "relative_intensity": null, "raman_active": true, "kinetic_energy": "N 60%, Ca 18%"}, {"frequency_cm-1": 338, "symmetry": "Ag", "relative_intensity": null, "raman_active": true, "kinetic_energy": "Ca 55%, N 32%"}, {"frequency_cm-1": 345, "symmetry": "Bu (⊥ b)", "relative_intensity": 37, "raman_active": false, "kinetic_energy": "Ca 72%, N 17%"}, {"frequency_cm-1": 350, "symmetry": "Au (∥ b)", "relative_intensity": 12, "raman_active": false, "kinetic_energy": "N 68%, Ca 17%"}, {"frequency_cm-1": 378, "symmetry": "Au (∥ b)", "relative_intensity": 3, "raman_active": false, "kinetic_energy": "N 91%"}, {"frequency_cm-1": 386, "symmetry": "Bg", "relative_intensity": null, "raman_active": true, "kinetic_energy": "N 82%"}, {"frequency_cm-1": 406, "symmetry": "Au (∥ b)", "relative_intensity": 0, "raman_active": false, "kinetic_energy": "N 90%"}, {"frequency_cm-1": 409, "symmetry": "Bu (⊥ b)", "relative_intensity": 56, "raman_active": false, "kinetic_energy": "N 83%"}, {"frequency_cm-1": 409, "symmetry": "Bg", "relative_intensity": null, "raman_active": true, "kinetic_energy": "N 95%"}, {"frequency_cm-1": 418, "symmetry": "Ag", "relative_intensity": null, "raman_active": true, "kinetic_energy": "N 75%"}, {"frequency_cm-1": 431, "symmetry": "Au (∥ b)", "relative_intensity": 15, "raman_active": false, "kinetic_energy": "N 87%"}, {"frequency_cm-1": 445, "symmetry": "Ag", "relative_intensity": null, "raman_active": true, "kinetic_energy": "N 80%"}, {"frequency_cm-1": 447, "symmetry": "Bg", "relative_intensity": null, "raman_active": true, "kinetic_energy": "N 91%"}, {"frequency_cm-1": 451, "symmetry": "Au (∥ b)", "relative_intensity": 5, "raman_active": false, "kinetic_energy": "N 88%"}, {"frequency_cm-1": 452, "symmetry": "Bu (⊥ b)", "relative_intensity": 57, "raman_active": false, "kinetic_energy": "N 63%, Si 27%"}, {"frequency_cm-1": 455, "symmetry": "Bg", "relative_intensity": null, "raman_active": true, "kinetic_energy": "N 84%"}, {"frequency_cm-1": 464, "symmetry": "Bu (⊥ b)", "relative_intensity": 26, "raman_active": false, "kinetic_energy": "N 77%"}, {"frequency_cm-1": 466, "symmetry": "Ag", "relative_intensity": null, "raman_active": true, "kinetic_energy": "N 79%, Si 18%"}, {"frequency_cm-1": 471, "symmetry": "Au (∥ b)", "relative_intensity": 19, "raman_active": false, "kinetic_energy": "N 78%"}, {"frequency_cm-1": 475, "symmetry": "Ag", "relative_intensity": null, "raman_active": true, "kinetic_energy": "N 78%, Si 16%"}, {"frequency_cm-1": 475, "symmetry": "Bg", "relative_intensity": null, "raman_active": true, "kinetic_energy": "N 87%"}, {"frequency_cm-1": 476, "symmetry": "Bu (⊥ b)", "relative_intensity": 72, "raman_active": false, "kinetic_energy": "N 87%"}, {"frequency_cm-1": 497, "symmetry": "Ag", "relative_intensity": null, "raman_active": true, "kinetic_energy": "N 65%, Si 34%"}, {"frequency_cm-1": 512, "symmetry": "Bu (⊥ b)", "relative_intensity": 4, "raman_active": false, "kinetic_energy": "N 64%, Si 29%"}, {"frequency_cm-1": 528, "symmetry": "Au (∥ b)", "relative_intensity": 79, "raman_active": false, "kinetic_energy": "N 79%"}, {"frequency_cm-1": 529, "symmetry": "Ag", "relative_intensity": null, "raman_active": true, "kinetic_energy": "N 92%"}, {"frequency_cm-1": 530, "symmetry": "Bu (⊥ b)", "relative_intensity": 23, "raman_active": false, "kinetic_energy": "N 85%"}, {"frequency_cm-1": 540, "symmetry": "Bg", "relative_intensity": null, "raman_active": true, "kinetic_energy": "N 80%, Si 16%"}, {"frequency_cm-1": 574, "symmetry": "Au (∥ b)", "relative_intensity": 8, "raman_active": false, "kinetic_energy": "N 83%"}, {"frequency_cm-1": 578, "symmetry": "Ag", "relative_intensity": null, "raman_active": true, "kinetic_energy": "N 71%, Si 27%"}, {"frequency_cm-1": 581, "symmetry": "Bu (⊥ b)", "relative_intensity": 39, "raman_active": false, "kinetic_energy": "N 73%, Si 23%"}, {"frequency_cm-1": 583, "symmetry": "Bg", "relative_intensity": null, "raman_active": true, "kinetic_energy": "N 89%"}, {"frequency_cm-1": 619, "symmetry": "Ag", "relative_intensity": null, "raman_active": true, "kinetic_energy": "N 86%", "motion": "stretches Si–N"}, {"frequency_cm-1": 621, "symmetry": "Bu (⊥ b)", "relative_intensity": 6, "raman_active": false, "kinetic_energy": "N 89%", "motion": "stretches Si–N"}, {"frequency_cm-1": 634, "symmetry": "Ag", "relative_intensity": null, "raman_active": true, "kinetic_energy": "N 91%"}, {"frequency_cm-1": 646, "symmetry": "Bu (⊥ b)", "relative_intensity": 25, "raman_active": false, "kinetic_energy": "N 84%"}, {"frequency_cm-1": 695, "symmetry": "Bu (⊥ b)", "relative_intensity": 87, "raman_active": false, "kinetic_energy": "N 67%, Si 31%", "motion": "stretches Si–N"}, {"frequency_cm-1": 701, "symmetry": "Ag", "relative_intensity": null, "raman_active": true, "kinetic_energy": "N 69%, Si 30%", "motion": "stretches Si–N"}, {"frequency_cm-1": 726, "symmetry": "Bu (⊥ b)", "relative_intensity": 19, "raman_active": false, "kinetic_energy": "N 82%, Si 17%", "motion": "stretches Si–N"}, {"frequency_cm-1": 730, "symmetry": "Ag", "relative_intensity": null, "raman_active": true, "kinetic_energy": "N 82%, Si 17%", "motion": "stretches Si–N"}, {"frequency_cm-1": 736, "symmetry": "Bu (⊥ b)", "relative_intensity": 100, "raman_active": false, "kinetic_energy": "N 58%, Si 40%", "motion": "stretches Si–N"}, {"frequency_cm-1": 738, "symmetry": "Ag", "relative_intensity": null, "raman_active": true, "kinetic_energy": "N 62%, Si 37%", "motion": "stretches Si–N"}, {"frequency_cm-1": 775, "symmetry": "Au (∥ b)", "relative_intensity": 90, "raman_active": false, "kinetic_energy": "N 61%, Si 38%", "motion": "stretches Si–N"}, {"frequency_cm-1": 779, "symmetry": "Ag", "relative_intensity": null, "raman_active": true, "kinetic_energy": "N 81%, Si 18%", "motion": "stretches Si–N"}, {"frequency_cm-1": 783, "symmetry": "Bu (⊥ b)", "relative_intensity": 30, "raman_active": false, "kinetic_energy": "N 87%", "motion": "stretches Si–N"}, {"frequency_cm-1": 795, "symmetry": "Ag", "relative_intensity": null, "raman_active": true, "kinetic_energy": "N 86%"}, {"frequency_cm-1": 800, "symmetry": "Bu (⊥ b)", "relative_intensity": 34, "raman_active": false, "kinetic_energy": "N 87%"}, {"frequency_cm-1": 820, "symmetry": "Bg", "relative_intensity": null, "raman_active": true, "kinetic_energy": "N 63%, Si 36%", "motion": "stretches Si–N"}, {"frequency_cm-1": 861, "symmetry": "Au (∥ b)", "relative_intensity": 61, "raman_active": false, "kinetic_energy": "N 66%, Si 34%", "motion": "stretches Si–N"}, {"frequency_cm-1": 891, "symmetry": "Bg", "relative_intensity": null, "raman_active": true, "kinetic_energy": "N 66%, Si 33%", "motion": "stretches Si–N"}, {"frequency_cm-1": 893, "symmetry": "Ag", "relative_intensity": null, "raman_active": true, "kinetic_energy": "N 70%, Si 30%", "motion": "stretches Si–N"}, {"frequency_cm-1": 899, "symmetry": "Bu (⊥ b)", "relative_intensity": 12, "raman_active": false, "kinetic_energy": "N 68%, Si 31%", "motion": "stretches Si–N"}]}, "structure": {"cell": {"a": 6.022, "b": 9.885, "c": 8.964, "beta": 92}, "sites": [["Ca", "2e", 0.0902, 0.25, 0.1987], ["Ca", "4f", 0.0691, 0.5781, 0.1691], ["Ca", "4f", 0.2488, 0.078, 0.5049], ["Ca", "4f", 0.4321, 0.5558, 0.8336], ["Nb", "2e", 0.7204, 0.25, 0.438], ["Si", "2e", 0.324, 0.25, 0.938], ["Si", "2e", 0.5411, 0.25, 0.7223], ["N", "2e", 0.2467, 0.25, 0.7412], ["N", "2e", 0.4431, 0.25, 0.3332], ["N", "2e", 0.62, 0.25, 0.9158], ["N", "4f", 0.1155, 0.5986, 0.6575], ["N", "4f", 0.2327, 0.1007, 0.0181], ["N", "4f", 0.3664, 0.6098, 0.3695]], "relaxed_in": "r²SCAN", "starting_structure": "a calculated one from the Materials Project"}, "ground_state": {"method": "r²SCAN", "program": "dft", "energy_above_hull_meV_per_atom": 0, "magnetic_order": "none"}, "notes_on_the_results": {"notes": ["The second strongest line, at 775 cm⁻¹, is 90% as strong as the strongest, so a small error could make them change places.", "The Born charges, as means over directions and each element's atoms, are 2.39 for Ca, 3.89 for Nb, 2.56 for Si and −2.86 for N. A line's dipole needn't follow from the mean Born charges, since their principal values run from 1.77 to 3.00 for Ca, from 2.51 to 4.69 for Nb, from 1.75 to 3.68 for Si and from −4.47 to −1.83 for N."]}, "run_times": {"this_property": ["r²SCAN DFPT Γ-point phonons, permittivity and Born charges with their ground state (38 atoms, 36 k-points, further k-points of its own for the field's response): 3.7 min on 16 vCPUs (AMD EPYC)."]}}